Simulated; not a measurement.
{"formula": "Rb2TaNiS4", "space_group": "Fddd", "property": "relaxed structure and formation energy", "method": {"name": "r²SCAN+rVV10", "program": "dft"}, "notes": ["A learned potential took the relaxation's first steps, and DFT finished it. No distortion of lower symmetry was looked for, except any that an order of spins or orbitals brings, so the crystal may be unstable against one.", "The values with spin–orbit coupling rest on a further run, with no atom moved and the spins started along c. All the others leave it out.", "The hull is built from a list of measured and predicted phases of these elements, in the same method. Most of those were relaxed by a learned potential and then loosely by DFT, which in a few left the potential's cell as it was.", "In our tests the cohesive energies of 22 transition metals missed by 0.4 eV per atom on average, and a compound carries its elements' errors in proportion.", "Our list of phases has no other structure of this formula, so none was compared.", "r²SCAN's large moments can open a gap in a chalcogenide or pnictide of Fe, Co or Ni that is really a metal, as FeSe is, though a real gap may also be over twice as wide.", "r²SCAN+rVV10 can choose the wrong magnetic order, or give one to a crystal that really has none."], "caution": "Some of these results are doubtful; see the notes after them.", "structure": {"origin_choice": 2, "cell": {"a": 5.55, "b": 13.185, "c": 23.783}, "sites": [["Rb", "16g", 0.125, 0.125, 0.4475], ["Ni", "8a", 0.125, 0.125, 0.125], ["Ta", "8b", 0.125, 0.125, 0.625], ["S", "32h", 0.1252, 0.2788, 0.3204]], "relaxed_in": "r²SCAN+rVV10", "before_relaxation": {"source": "a calculated one from the Alexandria database", "space_group": "Fddd", "origin_choice": 2, "cell": {"a": 5.587, "b": 13.724, "c": 24.446}, "sites": [["Rb", "16g", 0.125, 0.125, 0.4479], ["Ni", "8a", 0.125, 0.125, 0.125], ["Ta", "8b", 0.125, 0.125, 0.625], ["S", "32h", 0.1233, 0.2807, 0.3226]]}}, "values": {"formation_energy_eV_per_atom": -1.23, "energy_above_hull_meV_per_atom": 27, "cohesive_energy_eV_per_atom": 4.63, "band_gap_eV": 0.61, "gap_is_direct": false, "least_direct_gap_eV": 0.68, "density_g_per_cm3": 4.11, "volume_Å3_per_atom": 27.19, "magnetic_order": "ferromagnetic", "kind_of_order_is_decided_in_this_method": false, "net_moment_μB_per_formula_unit": 1.0, "formation_energy_with_spin_orbit_eV_per_atom": -1.229, "band_gap_with_spin_orbit_eV": 0.6, "dimensions_of_bonding": 3, "is_polar": false, "nearest_neighbours_Å": {"Ta–S": 2.28, "Ni–S": 2.29, "Rb–S": 3.46}, "neighbours": {"Rb": "8 S (4 at 3.46, 2 at 3.47 and 2 at 3.64 Å)", "Ni": "4 S at 2.29 Å and 2 Ta at 2.77 Å [NiS₄ tetrahedron, angles 105 to 113°]", "Ta": "4 S at 2.28 Å and 2 Ni at 2.77 Å [TaS₄ tetrahedron, angles 105 to 113°]", "S": "1 Ta at 2.28 Å, 1 Ni at 2.29 Å (Ta–S–Ni 75°) and 4 Rb (2 at 3.46, 1 at 3.47 and 1 at 3.64 Å)"}, "shortest_distances_of_other_pairs_Å": {"Rb–Ni": 3.97, "Rb–Ta": 3.97}, "lowest_mixture_of_other_formulas": [{"formula": "Rb3TaS4", "space_group": "Pnma", "share_of_atoms": 0.5, "formation_energy_eV_per_atom": -1.5, "structure_is_from": "the Materials Project"}, {"formula": "RbTaNiS3", "space_group": "P2_1/m", "share_of_atoms": 0.375, "formation_energy_eV_per_atom": -1.184, "structure_is_by_analogy": true}, {"formula": "NiS", "space_group": "P6_3/mmc", "share_of_atoms": 0.125, "formation_energy_eV_per_atom": -0.506}], "energy_above_that_mixture_meV_per_atom": 27}, "notes_on_the_results": {"notes": ["The lowest orders that were compared lie within 1 meV per magnetic atom of each other, so in this method the crystal would order only below about 10 K, if at all, unless other pairs of spins couple more strongly.", "Through its 4 S, Ni shares edges with 2 Ta. Through its 4 S, Ta shares edges with 2 Ni. That count leaves out Rb.", "The formation energy is relative to bcc Rb, ferromagnetic fcc Ni, bcc Ta and orthorhombic S₈.", "The relaxed crystal is itself among the listed phases, one from Alexandria.", "The magnetic order is undecided, since the lowest states are too close to rank with confidence.", "The band gap is indirect, from a point near k = (0.47, 0.67, 0.17) to a point near k = (0.08, 1, 0.94). Both edges of the gap belong to the minority spin. The least direct gap within one spin lies at a point near k = (0.5, 0.29, 0.92). Here k is in the reciprocal axes of the conventional cell."], "on_the_method": {"known_error": "On compounds with a large volume per atom in our tests, it missed measured formation enthalpies by 0.06 eV per atom and volumes by 1.7% on average. Its competing phases and elements may have used any of our builds. Put on one zero, their energies agreed within 0.13 meV per atom in nine of ten, but about one magnetic run in fifty ended in another state."}}, "run_times": {"relaxation_and_ground_state": ["The learned potential PET-OMat, first guess at the structure, which DFT may not use (16 atoms): 8 s on 4 vCPUs (Intel Xeon).", "r²SCAN+rVV10 single point, 2 runs (16 atoms): 9 s (45 k-points, light settings) and 31 s (20 k-points, spin-polarised) on 4 vCPUs (Intel Xeon).", "r²SCAN+rVV10 single point, 10 runs (spin-polarised): from 6 s (16 atoms, 45 k-points, light settings) to 38 s (32 atoms, 20 k-points, light settings) on 16 vCPUs, summing to 3.3 min.", "r²SCAN+rVV10 relaxation (16 atoms, 48 k-points, spin-polarised, 6 steps): 19 s on 16 vCPUs (Intel Xeon).", "r²SCAN+rVV10 single point with band energies, 4 runs (16 atoms, spin-polarised): from 12 s (120 k-points, bands at 17 k-points) to 24 s (120 k-points, bands at 45 k-points) on 16 vCPUs, summing to 67 s.", "r²SCAN+rVV10+SOC single point with band energies (16 atoms, 45 k-points, bands at 19 k-points): 39 s on 16 vCPUs (Intel Xeon).", "Together these used 89 vCPU-minutes."]}}